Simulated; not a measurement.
{"material": "amorphous Hf₉₀Al₅La₅ oxynitride with 50% N", "nominal_atomic_percent": {"Al": 1.95, "Hf": 35.16, "La": 1.95, "N": 30.47, "O": 30.47}, "how_its_cells_were_made": "The learned potential PET-MAD-S 1.6 cooled 6 melts of about 100 atoms (starting temperature 4400 to 4500 K) at 96 to 99 K/ps, with its pressure corrected to DFT's, to 45% of their starting temperature, and then to 300 K in a few ps. VASP, in r²SCAN+rVV10 without spin, then relaxed each glass's atoms and volume at 0 K. Springs kept the hot anions from pairing. So fast a quench leaves more disorder than a real glass has, and the composition may really crystallise or unmix.", "cells": 6, "density": {"method": "The volume that VASP's r²SCAN+rVV10 gave after the learned potential's quench.", "known_error": "It was 4% from the measured density (root mean square) in 45 oxide glasses and dense films.", "g_per_cm3": 9.61}, "thermal_conductivity": {"method": "Calculated by the harmonic theory of Allen and Feldman, in r²SCAN+rVV10 without spin, by our plane-wave PAW DFT code. That relaxed each cell's atoms again at its volume, to 0.003 eV/Å, and found its force constants by perturbation theory, at 500 eV and Γ. They were interpolated to 4×4×4 wavevectors, with the long-ranged forces of the Born charges. A mode's diffusivity sums its couplings to the others by the heat flux, and we gave that sum's delta function a Gaussian's standard deviation of 1.1 to 1.2 meV, which is four spacings of the lower half of the modes. The modes have Bose–Einstein statistics, and the structure is frozen at every temperature. Anharmonicity, the long free paths of sound waves, any electrons' heat and a film's interfaces are left out.", "known_error": "It usually reads low, and it failed its check on films. For about 55 bulk oxide glasses at room temperature, it gave a median 0.8 of the measured value, and 0.65 to 1.1 for eight in ten. About a quarter of those were measured as diffusivities, which we multiplied by our own heat capacities. For 19 oxide and nitride films the median was 0.8 too, but that range was 0.5 to 1.6, and it predicted the changes between one laboratory's films no better than assuming none. In–Zn and In–Ga–Zn oxides read 0.45 to 0.75, and no oxide of Hf or Zr could be checked. Other temperatures are nearly unchecked, and the cold values can be much lower still, as Si₃N₄'s was at 100 K.", "numerical_tests": "In tests on three to fourteen oxide cells each, other k-points, a higher cutoff or HSE06 moved the value at 300 K by under 2%. Twice the atoms moved Al₂O₃'s by 2%, and SiO₂'s by −1 ± 8%. VASP's force constants, with our own sum, agreed within 3% in two cells.", "at_300_k_w_per_m_k": 0.801, "its_standard_error_over_the_cells": 0.01, "by_cell_at_300_k_w_per_m_k": {"1": 0.78, "2": 0.792, "3": 0.84, "4": 0.787, "5": 0.78, "6": 0.829}, "thermal_diffusivity_at_300_k_mm2_per_s": 0.332, "by_temperature_w_per_m_k": {"100 K": 0.405, "150 K": 0.545, "200 K": 0.656, "250 K": 0.74, "300 K": 0.801, "400 K": 0.879, "500 K": 0.923, "600 K": 0.949}}, "minimum_thermal_conductivity": {"method": "Cahill and Pohl's formula, for comparison, with the speeds of sound from Voigt's averages of VASP's r²SCAN+rVV10 elastic constants. For those a learned potential proposed how the ions follow a strain.", "known_error": "For about 75 oxides and nitrides, the value at 300 K was a median 1.0 times the measured one, and 0.7 to 1.6 for eight in ten. Such cells' Young's moduli average about a fifth under the measured ones, so the speeds are probably a tenth low.", "longitudinal_and_transverse_speeds_km_per_s": [4.97, 2.58], "at_300_k_w_per_m_k": 0.92, "at_high_temperature_w_per_m_k": 1.0}, "thermodynamics": {"method": "Our harmonic sums over the same r²SCAN+rVV10 modes of our DFT code, at constant volume.", "known_error": "They weren't checked against measurements. They leave out anharmonicity, expansion, the glass transition and the configurational entropy.", "heat_capacity_j_per_g_k": {"100 K": 0.111, "150 K": 0.16, "200 K": 0.199, "250 K": 0.229, "300 K": 0.251, "400 K": 0.28, "500 K": 0.296, "600 K": 0.306}, "vibrational_entropy_at_300_k_j_per_k_and_mole_of_atoms": 20.8, "zero_point_energy_mev_per_atom": 67.8}, "vibrations": {"method": "Our sums over the same harmonic r²SCAN+rVV10 modes and Allen–Feldman diffusivities of our DFT code, with the cells pooled. A participation ratio is 1 where all atoms share a mode's energy equally.", "known_error": "They weren't checked against measurements. In four cells of various glasses, VASP's wavenumbers agreed within about 5 cm⁻¹ (root mean square). So small a cell describes the lowest band poorly, and overstates a localised mode's participation ratio.", "columns": ["per cent of the modes", "their mean diffusivity in mm²/s", "per cent of the conductivity at 300 K", "their mean participation ratio at Γ", "per cent of the infrared intensity at Γ, by the Born charges of every cell"], "by_wavenumber_per_cm": {"0 to 50": [1.8, 0.814, 5.8, 0.18, 0.1], "50 to 100": [9.3, 0.452, 16.6, 0.24, 0.8], "100 to 150": [12.0, 0.376, 17.5, 0.26, 1.4], "150 to 200": [9.4, 0.337, 11.9, 0.3, 2.3], "200 to 250": [7.8, 0.214, 6.1, 0.3, 4.5], "250 to 300": [4.9, 0.193, 3.3, 0.23, 10.6], "300 to 350": [5.3, 0.266, 4.6, 0.26, 14.9], "350 to 400": [6.0, 0.319, 5.8, 0.28, 14.2], "400 to 450": [6.6, 0.345, 6.5, 0.3, 11.9], "450 to 500": [6.9, 0.331, 6.0, 0.29, 10.3], "500 to 550": [6.6, 0.305, 4.8, 0.28, 8.1], "550 to 600": [5.6, 0.303, 3.7, 0.28, 7.8], "600 to 650": [4.5, 0.284, 2.5, 0.26, 4.8], "650 to 700": [3.6, 0.301, 1.9, 0.26, 2.3], "700 to 750": [3.7, 0.287, 1.7, 0.22, 2.2], "750 to 800": [3.5, 0.187, 0.9, 0.16, 1.9], "800 to 850": [2.1, 0.115, 0.3, 0.09, 1.4], "850 to 900": [0.5, 0.051, 0.0, 0.04, 0.5]}}, "dielectric_response": {"method": "Perturbation theory in r²SCAN+rVV10 by our DFT code, on a shifted 2×2×2 mesh, with the ions' part from the harmonic modes at Γ. One soft mode can dominate that part in a cell, so these are medians over every cell.", "known_error": "These weren't themselves checked against measurements. In 356 oxide cells both constants were a median 2% above those of a method in VASP, whose static constant erred by about 25% against measured oxides. That one was 1.6 to 1.8 times too high for five of nine films with much La or Zr, and only 0.4 to 0.6 of the four highest measured constants, those of Nb₂O₅, SrTa₂O₆, LaLuO₃ and a bismuth borate.", "electronic_dielectric_constant": 5.85, "static_dielectric_constant": 24.2, "mean_born_charges_e": {"Al": 2.96, "Hf": 4.81, "La": 4.39, "N": -3.3, "O": -2.73}}, "run_times": ["r²SCAN+rVV10 relaxation, perturbation theory with a field and Allen–Feldman sums in our DFT code, 6 runs (97 to 105 atoms): 803 to 1,027 s each on 16 vCPUs (AMD EPYC)."]}